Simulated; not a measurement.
{"formula": "MgZr2In2", "space_group": "P4/mbm", "property": "relaxed structure and formation energy", "method": {"name": "r²SCAN", "program": "dft", "known_error": "On alloys and other crystals with few anions or none in our tests, it missed measured formation enthalpies by 0.05 eV per atom and volumes by 1.5% on average. Its competing phases and elements may have used any of our builds. Put on one zero, their energies agreed within 0.13 meV per atom in nine of ten, but about one magnetic run in fifty ended in another state."}, "notes": ["A learned potential took the relaxation's first steps, and DFT finished it. No distortion of lower symmetry was looked for, except any that an order of spins or orbitals brings, so the crystal may be unstable against one.", "The hull is built from a list of measured and predicted phases of these elements, in the same method. Most of those were relaxed by a learned potential and then loosely by DFT, which in a few left the potential's cell as it was.", "In our tests the cohesive energies of 22 transition metals missed by 0.4 eV per atom on average, and a compound carries its elements' errors in proportion.", "The states at the Fermi level are averaged over about 0.1 eV.", "The formation energy is relative to hcp Mg, ω-Zr (lower in r²SCAN than its usual form) and tetragonal In.", "Our list of phases has no other structure of this formula, so none was compared."], "values": {"formation_energy_eV_per_atom": -0.253, "energy_above_hull_meV_per_atom": 114, "cohesive_energy_eV_per_atom": 3.83, "band_gap_eV": 0.0, "states_at_fermi_level_per_eV_per_atom": 0.43, "unenhanced_sommerfeld_coefficient_mJ_per_K2_per_mol_of_atoms": 1.01, "density_g_per_cm3": 6.36, "volume_Å3_per_atom": 22.77, "magnetic_order": "none", "dimensions_of_bonding": 3, "is_polar": false, "nearest_neighbours_Å": {"In–In": 2.77, "Zr–In": 2.9, "Mg–In": 2.93}, "neighbours": {"Mg": "4 In at 2.93 Å and 8 Zr at 3.43 Å [distorted cuboctahedron]", "Zr": "6 In (2 at 2.90 and 4 at 3.07 Å), 4 Mg at 3.43 Å and 1 Zr at 3.67 Å", "In": "1 In at 2.77 Å, 6 Zr (2 at 2.90 and 4 at 3.07 Å) and 2 Mg at 2.93 Å"}, "lowest_mixture_of_other_formulas": [{"formula": "Mg3Zr2In3", "space_group": "Pmmm", "share_of_atoms": 0.533, "formation_energy_eV_per_atom": -0.338, "structure_is_by_analogy": true}, {"formula": "Zr5In3", "space_group": "I4/mcm", "share_of_atoms": 0.267, "formation_energy_eV_per_atom": -0.375, "structure_is_by_analogy": true}, {"formula": "ZrIn", "space_group": "P4/mmm", "share_of_atoms": 0.2, "formation_energy_eV_per_atom": -0.434, "structure_is_from": "the Materials Project"}], "energy_above_that_mixture_meV_per_atom": 114}, "structure": {"cell": {"a": 7.474, "c": 4.076}, "sites": [["Mg", "2a", 0, 0, 0], ["Zr", "4h", 0.1738, 0.6738, 0.5], ["In", "4g", 0.3692, 0.8692, 0]], "relaxed_in": "r²SCAN", "before_relaxation": {"source": "a calculated one from the Alexandria database", "space_group": "P4/mbm", "cell": {"a": 7.505, "c": 4.089}, "sites": [["Mg", "2a", 0, 0, 0], ["Zr", "4h", 0.1727, 0.6727, 0.5], ["In", "4g", 0.3685, 0.8685, 0]]}}, "notes_on_the_results": {"notes": ["No lower state came from starting with parallel spins."]}, "run_times": {"relaxation_and_ground_state": ["The learned potential PET-MAD, first guess at the structure, which DFT may not use (10 atoms): 18 s on 4 vCPUs (AMD EPYC).", "r²SCAN single point, 5 runs (10 atoms): from 10 s (160 k-points, light settings) to 20 s (384 k-points) on 4 vCPUs (Intel Xeon), summing to 82 s.", "r²SCAN relaxation (10 atoms, 225 k-points, 6 steps): 9 s on 16 vCPUs (Intel Xeon).", "r²SCAN single point with band energies (10 atoms, 192 k-points, bands at 119 k-points): 10 s on 16 vCPUs (Intel Xeon).", "Together these used 12 vCPU-minutes."]}}